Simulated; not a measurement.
{"formula": "Sr8As5I", "space_group": "I-4", "property": "electric field gradients and quadrupole couplings", "method": {"name": "r²SCAN+rVV10", "program": "dft", "known_error": "In our tests on 74 crystals, 83 quadrupole couplings of various elements lay typically 10% from the measured ones, and within 25% four times in five, though small ones can be far off."}, "notes": ["The gradients are for atoms at rest. Vzz is the tensor's principal value of largest size. A coupling is the size of eQVzz/h, for the isotope's tabulated quadrupole moment Q (Stone, IAEA, INDC(NDS)-0833, 2021). A site's number counts its element's sites in the structure's order.", "Spin–orbit coupling is left out, which can move the gradients at and beside I. In our tests it moved some heavy elements' by next to nothing, and Bi's in Bi₂Se₃ by over half.", "The remaining notes are on the crystal's structure and ground state.", "The gap in r²SCAN+rVV10 is typically 20 to 30% too narrow, by our tests."], "values": {"sites": {"Sr1": {"Vzz_1e21_V_per_m2": 3.41, "asymmetry": 0.22, "isotope": "87Sr", "quadrupole_coupling_size_MHz": 25.2, "highest_NQR_line_MHz": 4.18}, "Sr2": {"Vzz_1e21_V_per_m2": 6.14, "asymmetry": 0.69, "isotope": "87Sr", "quadrupole_coupling_size_MHz": 45.3, "highest_NQR_line_MHz": 7.25}, "As1": {"Vzz_1e21_V_per_m2": 5.89, "asymmetry": 0.0, "isotope": "75As", "quadrupole_coupling_size_MHz": 44.3, "highest_NQR_line_MHz": 22.2}, "As2": {"Vzz_1e21_V_per_m2": 5.27, "asymmetry": 0.72, "isotope": "75As", "quadrupole_coupling_size_MHz": 39.6, "highest_NQR_line_MHz": 21.5}, "I": {"Vzz_1e21_V_per_m2": 2.6, "asymmetry": 0.0, "Vzz_axis": "along c", "isotope": "127I", "quadrupole_coupling_size_MHz": 43.3, "highest_NQR_line_MHz": 13.0}}}, "structure": {"cell": {"a": 9.55, "c": 9.457}, "sites": [["Sr", "8g", 0.0681, 0.3085, 0.931], ["Sr", "8g", 0.0768, 0.1634, 0.309], ["As", "2a", 0, 0, 0], ["As", "8g", 0.1339, 0.2472, 0.6202], ["I", "2c", 0, 0.5, 0.25]], "relaxed_in": "r²SCAN+rVV10", "starting_structure": "a calculated one, made by putting other elements into a structure from the Materials Project or the Crystallography Open Database and relaxing it with the learned potential PET-OMat"}, "ground_state": {"method": "r²SCAN+rVV10", "program": "dft", "energy_above_hull_meV_per_atom": 0, "magnetic_order": "none"}, "notes_on_the_results": {"notes": ["By Löwdin's projections, I's p orbital along the axis of Vzz holds 1.72 electrons, and the two across it 1.72 each on average. These counts move charge from anions to cations, so they compare only between sites with like neighbours, and to about 0.03 electron. In our tests an imbalance of under 0.2 electron followed the gradient poorly."]}, "run_times": {"this_property": ["r²SCAN+rVV10 single point with electric field gradients (14 atoms, 96 k-points): 53 s on 4 vCPUs (Intel Xeon).", "r²SCAN+rVV10 single point (14 atoms, 96 k-points): 71 s on 4 vCPUs (Intel Xeon).", "Together these used 8.3 vCPU-minutes."]}}